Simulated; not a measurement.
{"formula": "RbNa2GaP2", "space_group": "Ibam", "property": "Bader charges", "method": {"name": "r²SCAN+rVV10, with Bader's analysis of the density", "program": "our DFT code", "known_error": "In our tests on over 100 crystals, our DFT code's and VASP's mean charges of an element differed by 0.01 e in the median, and by about 0.3 e at most, in perchlorates, where our DFT code's match a calculation with all the electrons."}, "notes": ["A Bader charge is not an oxidation state: in a salt it's usually smaller, and in an alloy it also counts how the atoms share the space.", "Our own script averages the atoms' charges, and gives any maximum of the density on a bond between two like atoms of a non-metal or metalloid to those atoms.", "The remaining notes are on the crystal's structure and ground state.", "The gap in r²SCAN+rVV10 is typically 20 to 30% too narrow, by our tests."], "values": {"mean_charges_e": {"Rb": 0.73, "Na": 0.82, "Ga": 0.69, "P": -1.53}, "mean_basin_volumes_Å3": {"Rb": 30.1, "Na": 11.0, "Ga": 15.5, "P": 43.0}}, "structure": {"cell": {"a": 8.299, "b": 11.165, "c": 6.631}, "sites": [["Rb", "4a", 0, 0, 0.25], ["Na", "8j", 0.161, 0.3139, 0], ["Ga", "4b", 0.5, 0, 0.25], ["P", "8j", 0.1644, 0.6025, 0]], "relaxed_in": "r²SCAN+rVV10", "starting_structure": "a calculated one from the Open Quantum Materials Database"}, "ground_state": {"method": "r²SCAN+rVV10", "program": "our DFT code", "energy_above_hull_meV_per_atom": 80, "magnetic_order": "none"}, "run_times": {"this_property": ["Our DFT code, r²SCAN+rVV10 single point with Bader charges (12 atoms, 144 k-points): 28 s on 4 vCPUs (Intel Xeon)."]}}